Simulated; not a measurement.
{"material": "amorphous Zn₀.₆Dy₀.₄O₀.₈₇N₀.₂₂ on Ge", "family": "amorphous insulators on silicon, germanium and other cubic channels", "design": {"channel": "Ge", "host": "Zn", "guest": "Dy", "share": 0.4, "nitrogen": 0.2}, "what": "one periodic stack of amorphous Zn₀.₆Dy₀.₄O₀.₈₇N₀.₂₂ and Ge(001), with two interfaces", "formula": "Dy28Zn42Ge88N18O73", "method": "A stack is periodic, with two abrupt interfaces on Ge(001), and has no native oxide, interlayer, hydrogen or fixed charge. The insulator has just enough extra anions to take the electrons of the faces' cut bonds. The insulator was melted and quenched between the faces by the learned potential PET-MAD, with every mass set to 25 u, under restraints that keep the channel whole, its back bonds free of anions, the anions apart and the film unpolarised. Then r²SCAN relaxed it for up to about eight steps at one k-point, with the channel's inner planes held, and lined up the two sides by the potentials at their atoms. The insulator's edges are medians over 6 cells of the glass alone, which PET-MAD quenched and r²SCAN relaxed. They are from PBE0 with 1/ε∞ of exact exchange, in one snapshot of PET-MAD's zero-point and 300 K vibrations. The channel's edges are HSE06's at r²SCAN's lattice, with the valence edge raised as spin–orbit coupling raises r²SCAN's. The code is our DFT code, but for the channel's lattice and spin–orbit shift and the glass's ε∞, which are VASP's.", "check_against_measurements": {"summary": "This method failed its check, against internal photoemission from one group on 12 channels and photoemission from seven groups on silicon. Between channels, a change in the insulator's conduction edge over the channel's valence edge was 0.68 eV off (root mean square), where 0.5 was allowed and predicting no change gives 0.70. A change of insulator was 0.69 eV off for electrons, against 0.64, and 0.87 for holes, against 0.92. Without silica, both were about twice as far off as predicting no change. Against internal photoemission, the conduction edges of insulators other than silica lay 0.5 eV too low on silicon, on average, and 0.5 eV too high on germanium. Barriers for holes were 0.7 eV too high on average, and Al₂O₃'s and HfO₂'s on silicon 0.9 to 2.3 eV too high. Nine of the alloy channels weren't compared, SiGe among them. The channel's gap, which the barrier for electrons subtracts, is unchecked, as are the density, the permittivity and the bonds.", "properties": {}}, "known_limit": "Where our DFT code holds a lanthanide's 4f shell in the core, it uses pslibrary's PAW files with an added f projector. That projector was set by agreement with VASP, so a repeat in VASP isn't wholly independent.", "caveats": ["The potential feels no long-range field, and it sets where the ions near the interface end up, and so the interface's dipole. Melting eight pairs again in r²SCAN moved their mean barriers by up to 0.7 eV, and the standard errors leave that out.", "A stack has a gap if r²SCAN gives it over 0.3 eV at its one k-point. The others are averaged in, and the mean is unsound if they are the majority.", "The learned potential treated Dy as Y. DFT has Dy with its 4f shell in the core, so the edges leave out any 4f levels.", "By our own rule, a cell is partly crystallised if its cations' strongest Bragg peak is over half a perfect crystal's. Glassy ones have 0.15 to 0.4 of it, and some lie between.", "The hybrid's gaps of these glasses can miss those of real films by about 2 eV either way. Silica's is 9.9 eV against a measured 8.9 (Afanas'ev and Stesmans, 2000)."], "this_stack": {"electron_barrier_ev": 0.505, "hole_barrier_ev": 2.011, "r2scan_gap_at_one_k_point_ev": 0.784}, "mean_of_all_stacks": {"electron_barrier_ev": 0.892, "hole_barrier_ev": 1.624, "percent_with_a_gap": 80.0}, "partly_crystallised": false, "strongest_bragg_peak_of_the_cations": 0.168, "mean_atom_of_the_channel_faces": {"bonds_to_insulator_anions": 2.062, "bonds_to_insulator_cations": 0.188, "bonds_along_the_face": 0.0, "share_with_under_four_bonds": 0.0}, "largest_force_left_ev_angstrom": 0.065, "quench_ps": 15.0, "structure_from_learned_potential": {"lattice_angstrom": [[11.361, 0.0, 0.0], [0.0, 11.361, 0.0], [0.0, 0.0, 33.848]], "sites_fractional": [["Ge", 0.9735, 0.9913, 0.4245], ["Ge", 0.2697, 0.2673, 0.4216], ["Ge", 0.0488, 0.5183, 0.4304], ["Ge", 0.2577, 0.7355, 0.4269], ["Ge", 0.544, 0.0246, 0.4216], ["Ge", 0.7464, 0.2271, 0.4222], ["Ge", 0.4796, 0.4878, 0.4221], ["Ge", 0.7757, 0.7661, 0.41], ["Ge", 0.1298, 0.3775, 0.3785], ["Ge", 0.3917, 0.1305, 0.3816], ["Ge", 0.1307, 0.8777, 0.3864], ["Ge", 0.3807, 0.6279, 0.3769], ["Ge", 0.6309, 0.373, 0.3827], ["Ge", 0.8787, 0.1271, 0.3758], ["Ge", 0.6294, 0.8823, 0.3741], ["Ge", 0.9001, 0.6175, 0.3786], ["Ge", 0.0049, 0.2536, 0.3362], ["Ge", 0.2555, 0.0034, 0.3409], ["Ge", 0.0091, 0.7558, 0.3373], ["Ge", 0.2515, 0.5027, 0.3358], ["Ge", 0.5052, 0.2557, 0.337], ["Ge", 0.7548, 0.0038, 0.3339], ["Ge", 0.5036, 0.7531, 0.3353], ["Ge", 0.7546, 0.5025, 0.3387], ["Ge", 0.125, 0.125, 0.2937], ["Ge", 0.375, 0.375, 0.2937], ["Ge", 0.125, 0.625, 0.2937], ["Ge", 0.375, 0.875, 0.2937], ["Ge", 0.625, 0.125, 0.2937], ["Ge", 0.875, 0.375, 0.2937], ["Ge", 0.625, 0.625, 0.2937], ["Ge", 0.875, 0.875, 0.2937], ["Ge", 0.0, 0.0, 0.2517], ["Ge", 0.25, 0.25, 0.2517], ["Ge", 0.0, 0.5, 0.2517], ["Ge", 0.25, 0.75, 0.2517], ["Ge", 0.5, 0.0, 0.2517], ["Ge", 0.75, 0.25, 0.2517], ["Ge", 0.5, 0.5, 0.2517], ["Ge", 0.75, 0.75, 0.2517], ["Ge", 0.125, 0.375, 0.2098], ["Ge", 0.375, 0.125, 0.2098], ["Ge", 0.125, 0.875, 0.2098], ["Ge", 0.375, 0.625, 0.2098], ["Ge", 0.625, 0.375, 0.2098], ["Ge", 0.875, 0.125, 0.2098], ["Ge", 0.625, 0.875, 0.2098], ["Ge", 0.875, 0.625, 0.2098], ["Ge", 0.0, 0.25, 0.1678], ["Ge", 0.25, 0.0, 0.1678], ["Ge", 0.0, 0.75, 0.1678], ["Ge", 0.25, 0.5, 0.1678], ["Ge", 0.5, 0.25, 0.1678], ["Ge", 0.75, 0.0, 0.1678], ["Ge", 0.5, 0.75, 0.1678], ["Ge", 0.75, 0.5, 0.1678], ["Ge", 0.125, 0.125, 0.1259], ["Ge", 0.375, 0.375, 0.1259], ["Ge", 0.125, 0.625, 0.1259], ["Ge", 0.375, 0.875, 0.1259], ["Ge", 0.625, 0.125, 0.1259], ["Ge", 0.875, 0.375, 0.1259], ["Ge", 0.625, 0.625, 0.1259], ["Ge", 0.875, 0.875, 0.1259], ["Ge", 0.0003, 0.0033, 0.0814], ["Ge", 0.253, 0.2512, 0.0835], ["Ge", 0.9933, 0.5033, 0.0843], ["Ge", 0.2484, 0.7565, 0.0832], ["Ge", 0.4987, 0.0017, 0.0802], ["Ge", 0.7494, 0.2566, 0.0836], ["Ge", 0.5014, 0.4976, 0.0813], ["Ge", 0.7443, 0.7577, 0.0835], ["Ge", 0.1255, 0.3812, 0.0452], ["Ge", 0.3844, 0.1432, 0.0375], ["Ge", 0.1389, 0.8905, 0.038], ["Ge", 0.3755, 0.6331, 0.0424], ["Ge", 0.6381, 0.3811, 0.037], ["Ge", 0.8798, 0.1427, 0.0414], ["Ge", 0.6302, 0.8804, 0.0367], ["Ge", 0.8696, 0.6332, 0.0432], ["Ge", 0.0326, 0.2479, 0.9986], ["Ge", 0.249, 0.0375, 0.9926], ["Ge", 0.0139, 0.7439, 0.0043], ["Ge", 0.22, 0.5292, 0.0045], ["Ge", 0.5304, 0.2458, 0.992], ["Ge", 0.7393, 0.0402, 0.9986], ["Ge", 0.5192, 0.726, 0.9974], ["Ge", 0.7431, 0.5327, 0.9938], ["O", 0.7337, 0.5283, 0.7182], ["O", 0.4439, 0.872, 0.8559], ["O", 0.6325, 0.9405, 0.7967], ["Dy", 0.9593, 0.176, 0.764], ["O", 0.3199, 0.7519, 0.4769], ["Dy", 0.2941, 0.1568, 0.5213], ["O", 0.8125, 0.0619, 0.7387], ["O", 0.5101, 0.6798, 0.623], ["O", 0.441, 0.7539, 0.9529], ["Dy", 0.4481, 0.24, 0.8877], ["Zn", 0.5299, 0.6351, 0.8466], ["O", 0.6958, 0.8975, 0.5141], ["N", 0.6069, 0.6053, 0.9756], ["Dy", 0.3269, 0.3804, 0.6842], ["O", 0.1827, 0.6026, 0.4419], ["Dy", 0.926, 0.1502, 0.8679], ["O", 0.9318, 0.7294, 0.8736], ["N", 0.6657, 0.105, 0.4455], ["O", 0.097, 0.4127, 0.469], ["Zn", 0.9526, 0.7079, 0.7258], ["O", 0.2111, 0.1926, 0.4635], ["O", 0.2653, 0.1765, 0.8854], ["O", 0.1703, 0.5533, 0.54], ["Zn", 0.7768, 0.156, 0.6322], ["O", 0.4476, 0.4582, 0.7269], ["O", 0.795, 0.9848, 0.8597], ["O", 0.9475, 0.8977, 0.5594], ["O", 0.5949, 0.5301, 0.8869], ["Zn", 0.7683, 0.9971, 0.4755], ["Dy", 0.4903, 0.9148, 0.917], ["Zn", 0.802, 0.4755, 0.7729], ["Zn", 0.4048, 0.7027, 0.5723], ["O", 0.8597, 0.502, 0.8269], ["Zn", 0.416, 0.4041, 0.5804], ["N", 0.1756, 0.8148, 0.8239], ["Dy", 0.2817, 0.5131, 0.8392], ["Dy", 0.9947, 0.6097, 0.9224], ["N", 0.7825, 0.6378, 0.5434], ["O", 0.3446, 0.4071, 0.8893], ["O", 0.4298, 0.6454, 0.7976], ["O", 0.8746, 0.7461, 0.7738], ["N", 0.9235, 0.0823, 0.6367], ["Zn", 0.8343, 0.5567, 0.6715], ["O", 0.8732, 0.8488, 0.6929], ["O", 0.8886, 0.3494, 0.7447], ["Zn", 0.2194, 0.3816, 0.7689], ["Zn", 0.1395, 0.6403, 0.5899], ["O", 0.6353, 0.4541, 0.79], ["N", 0.8273, 0.0276, 0.9535], ["N", 0.138, 0.7639, 0.7304], ["O", 0.0034, 0.3325, 0.9538], ["Zn", 0.0279, 0.527, 0.5113], ["Zn", 0.1492, 0.6419, 0.6922], ["O", 0.4875, 0.3195, 0.9476], ["Zn", 0.0679, 0.8899, 0.6974], ["Dy", 0.4894, 0.1471, 0.6497], ["O", 0.6646, 0.8058, 0.9062], ["Zn", 0.059, 0.4528, 0.6564], ["Dy", 0.5588, 0.8481, 0.6599], ["Zn", 0.1329, 0.6913, 0.7847], ["O", 0.8413, 0.1882, 0.813], ["O", 0.1189, 0.3152, 0.6325], ["N", 0.7796, 0.2615, 0.8939], ["Dy", 0.5381, 0.7698, 0.4809], ["O", 0.0237, 0.5331, 0.6042], ["O", 0.4794, 0.1231, 0.5356], ["O", 0.839, 0.294, 0.4567], ["O", 0.2623, 0.7435, 0.5967], ["Dy", 0.173, 0.3428, 0.914], ["O", 0.2474, 0.5476, 0.6598], ["Dy", 0.3114, 0.5086, 0.4979], ["Dy", 0.5651, 0.5903, 0.7493], ["O", 0.9573, 0.0554, 0.4735], ["Zn", 0.3032, 0.776, 0.8577], ["Zn", 0.6579, 0.3664, 0.63], ["O", 0.4397, 0.5521, 0.5505], ["O", 0.5855, 0.7781, 0.7287], ["O", 0.3595, 0.8229, 0.672], ["Zn", 0.193, 0.0407, 0.9075], ["Zn", 0.207, 0.2239, 0.8309], ["Zn", 0.7621, 0.3606, 0.7067], ["Zn", 0.6786, 0.1463, 0.7173], ["O", 0.4685, 0.8239, 0.5397], ["O", 0.4251, 0.3256, 0.6298], ["O", 0.7008, 0.8693, 0.6114], ["Dy", 0.8474, 0.8774, 0.9119], ["O", 0.315, 0.9921, 0.9459], ["Zn", 0.8951, 0.0375, 0.6908], ["Zn", 0.5737, 0.238, 0.5571], ["Zn", 0.4723, 0.0602, 0.7388], ["N", 0.3436, 0.9645, 0.7581], ["O", 0.1326, 0.1141, 0.7929], ["Zn", 0.995, 0.0421, 0.9523], ["Dy", 0.1195, 0.3656, 0.5714], ["O", 0.3734, 0.6407, 0.8793], ["Dy", 0.7494, 0.8701, 0.7487], ["Dy", 0.7029, 0.4056, 0.8532], ["Dy", 0.4343, 0.5298, 0.9307], ["O", 0.2666, 0.4646, 0.9601], ["Zn", 0.078, 0.1536, 0.6449], ["O", 0.0978, 0.1815, 0.5418], ["O", 0.5873, 0.1616, 0.7658], ["Dy", 0.5849, 0.9704, 0.5666], ["O", 0.1144, 0.5111, 0.8837], ["Zn", 0.8445, 0.3651, 0.9311], ["N", 0.3227, 0.3342, 0.8094], ["N", 0.9889, 0.562, 0.6944], ["Zn", 0.0369, 0.4505, 0.7382], ["Zn", 0.3065, 0.8632, 0.5183], ["O", 0.9524, 0.5944, 0.4666], ["Dy", 0.9988, 0.2538, 0.4876], ["O", 0.1061, 0.625, 0.9824], ["O", 0.2347, 0.089, 0.6577], ["N", 0.6144, 0.1185, 0.975], ["O", 0.4045, 0.2062, 0.7091], ["O", 0.5786, 0.0181, 0.693], ["O", 0.4773, 0.9304, 0.4562], ["O", 0.4586, 0.9744, 0.6183], ["N", 0.1191, 0.5198, 0.7895], ["Zn", 0.2871, 0.8456, 0.7223], ["N", 0.1576, 0.3209, 0.7208], ["Dy", 0.2613, 0.928, 0.622], ["Dy", 0.6261, 0.5841, 0.5806], ["O", 0.8578, 0.8826, 0.4362], ["Dy", 0.6664, 0.1105, 0.827], ["N", 0.8207, 0.5294, 0.9441], ["O", 0.3011, 0.3424, 0.5412], ["Zn", 0.355, 0.6684, 0.6474], ["Dy", 0.2255, 0.1318, 0.7241], ["O", 0.7572, 0.5129, 0.6239], ["Zn", 0.6987, 0.1421, 0.9241], ["Zn", 0.0253, 0.4521, 0.8342], ["N", 0.6871, 0.2566, 0.6715], ["O", 0.0504, 0.0518, 0.7175], ["O", 0.6656, 0.7091, 0.8198], ["O", 0.5639, 0.0773, 0.8883], ["O", 0.6056, 0.3893, 0.5756], ["O", 0.9537, 0.3928, 0.5388], ["N", 0.0358, 0.9885, 0.8964], ["Zn", 0.6853, 0.6388, 0.9227], ["Zn", 0.0526, 0.0162, 0.5436], ["O", 0.6397, 0.139, 0.5994], ["O", 0.484, 0.5717, 0.4665], ["O", 0.0861, 0.8642, 0.6416], ["Dy", 0.4724, 0.8395, 0.7918], ["Dy", 0.9007, 0.8898, 0.6229], ["Zn", 0.0592, 0.8561, 0.8617], ["Zn", 0.8783, 0.5223, 0.5741], ["Zn", 0.2087, 0.9617, 0.7968], ["Dy", 0.4908, 0.3234, 0.7764], ["O", 0.06, 0.2905, 0.8578], ["O", 0.7009, 0.7003, 0.451], ["O", 0.3658, 0.3837, 0.4436], ["O", 0.9539, 0.7757, 0.9569], ["Zn", 0.8432, 0.6777, 0.8255], ["O", 0.2312, 0.9786, 0.5477], ["Zn", 0.6795, 0.857, 0.8483], ["N", 0.127, 0.1339, 0.9729], ["Zn", 0.7998, 0.6191, 0.4879], ["Zn", 0.8161, 0.8058, 0.5413], ["O", 0.5657, 0.2774, 0.8384]]}, "structure_after_r2scan": {"lattice_angstrom": [[11.361, 0.0, 0.0], [0.0, 11.361, 0.0], [0.0, 0.0, 33.848]], "sites_fractional": [["Ge", 0.9657, 0.9801, 0.4265], ["Ge", 0.2636, 0.2592, 0.4197], ["Ge", 0.0376, 0.5082, 0.4287], ["Ge", 0.2436, 0.7254, 0.4246], ["Ge", 0.5303, 0.0157, 0.4179], ["Ge", 0.7361, 0.2176, 0.4221], ["Ge", 0.4691, 0.4813, 0.4212], ["Ge", 0.7665, 0.7626, 0.4108], ["Ge", 0.123, 0.3706, 0.3785], ["Ge", 0.3839, 0.127, 0.3796], ["Ge", 0.1216, 0.8725, 0.3863], ["Ge", 0.3739, 0.6234, 0.3766], ["Ge", 0.6266, 0.3702, 0.3838], ["Ge", 0.8736, 0.1202, 0.3775], ["Ge", 0.6257, 0.8777, 0.3729], ["Ge", 0.8957, 0.6185, 0.3793], ["Ge", 0.9989, 0.2471, 0.336], ["Ge", 0.2497, 0.9992, 0.3397], ["Ge", 0.0039, 0.7527, 0.3365], ["Ge", 0.246, 0.498, 0.3355], ["Ge", 0.503, 0.2539, 0.3366], ["Ge", 0.7532, 0.0003, 0.3334], ["Ge", 0.4992, 0.7483, 0.3346], ["Ge", 0.752, 0.5009, 0.3388], ["Ge", 0.125, 0.125, 0.2937], ["Ge", 0.375, 0.375, 0.2937], ["Ge", 0.125, 0.625, 0.2937], ["Ge", 0.375, 0.875, 0.2937], ["Ge", 0.625, 0.125, 0.2937], ["Ge", 0.875, 0.375, 0.2937], ["Ge", 0.625, 0.625, 0.2937], ["Ge", 0.875, 0.875, 0.2937], ["Ge", 0.0, 0.0, 0.2517], ["Ge", 0.25, 0.25, 0.2517], ["Ge", 0.0, 0.5, 0.2517], ["Ge", 0.25, 0.75, 0.2517], ["Ge", 0.5, 0.0, 0.2517], ["Ge", 0.75, 0.25, 0.2517], ["Ge", 0.5, 0.5, 0.2517], ["Ge", 0.75, 0.75, 0.2517], ["Ge", 0.125, 0.375, 0.2098], ["Ge", 0.375, 0.125, 0.2098], ["Ge", 0.125, 0.875, 0.2098], ["Ge", 0.375, 0.625, 0.2098], ["Ge", 0.625, 0.375, 0.2098], ["Ge", 0.875, 0.125, 0.2098], ["Ge", 0.625, 0.875, 0.2098], ["Ge", 0.875, 0.625, 0.2098], ["Ge", 0.0, 0.25, 0.1678], ["Ge", 0.25, 0.0, 0.1678], ["Ge", 0.0, 0.75, 0.1678], ["Ge", 0.25, 0.5, 0.1678], ["Ge", 0.5, 0.25, 0.1678], ["Ge", 0.75, 0.0, 0.1678], ["Ge", 0.5, 0.75, 0.1678], ["Ge", 0.75, 0.5, 0.1678], ["Ge", 0.125, 0.125, 0.1259], ["Ge", 0.375, 0.375, 0.1259], ["Ge", 0.125, 0.625, 0.1259], ["Ge", 0.375, 0.875, 0.1259], ["Ge", 0.625, 0.125, 0.1259], ["Ge", 0.875, 0.375, 0.1259], ["Ge", 0.625, 0.625, 0.1259], ["Ge", 0.875, 0.875, 0.1259], ["Ge", 0.0016, 0.0004, 0.082], ["Ge", 0.2526, 0.2491, 0.0839], ["Ge", 0.9934, 0.5009, 0.0847], ["Ge", 0.2491, 0.7532, 0.0834], ["Ge", 0.498, 0.9993, 0.0805], ["Ge", 0.7503, 0.2542, 0.084], ["Ge", 0.501, 0.4965, 0.0821], ["Ge", 0.7443, 0.7553, 0.0835], ["Ge", 0.1193, 0.3721, 0.0455], ["Ge", 0.3787, 0.1361, 0.0377], ["Ge", 0.1348, 0.8823, 0.0378], ["Ge", 0.37, 0.6239, 0.0423], ["Ge", 0.6332, 0.376, 0.0381], ["Ge", 0.8758, 0.1331, 0.0422], ["Ge", 0.624, 0.8735, 0.0364], ["Ge", 0.866, 0.6257, 0.0433], ["Ge", 0.0262, 0.2361, 0.9991], ["Ge", 0.2424, 0.0279, 0.9933], ["Ge", 0.0099, 0.7343, 0.0045], ["Ge", 0.214, 0.5172, 0.0046], ["Ge", 0.5248, 0.2389, 0.9942], ["Ge", 0.734, 0.0318, 0.0002], ["Ge", 0.5118, 0.7141, 0.9974], ["Ge", 0.7377, 0.5233, 0.9947], ["O", 0.7188, 0.5083, 0.7191], ["O", 0.4216, 0.8563, 0.8548], ["O", 0.6197, 0.9166, 0.7978], ["Dy", 0.9401, 0.1531, 0.7638], ["O", 0.3059, 0.7467, 0.4736], ["Dy", 0.2756, 0.1386, 0.5202], ["O", 0.7928, 0.0412, 0.7388], ["O", 0.4894, 0.6602, 0.6212], ["O", 0.4322, 0.737, 0.9528], ["Dy", 0.4381, 0.2233, 0.8903], ["Zn", 0.5154, 0.6181, 0.848], ["O", 0.6724, 0.8776, 0.5144], ["N", 0.6022, 0.5953, 0.9765], ["Dy", 0.3152, 0.3628, 0.6853], ["O", 0.1668, 0.5967, 0.4417], ["Dy", 0.9141, 0.1323, 0.8684], ["O", 0.919, 0.7111, 0.8745], ["N", 0.6455, 0.1003, 0.4445], ["O", 0.0941, 0.4038, 0.4689], ["Zn", 0.9325, 0.6821, 0.726], ["O", 0.2073, 0.1863, 0.4621], ["O", 0.2555, 0.1597, 0.8861], ["O", 0.1544, 0.5367, 0.5397], ["Zn", 0.7562, 0.1417, 0.6323], ["O", 0.4326, 0.4374, 0.7286], ["O", 0.7847, 0.9653, 0.8601], ["O", 0.9236, 0.8861, 0.5572], ["O", 0.5821, 0.5108, 0.888], ["Zn", 0.7213, 0.9772, 0.4733], ["Dy", 0.4761, 0.8929, 0.9147], ["Zn", 0.7884, 0.4548, 0.7728], ["Zn", 0.3849, 0.6823, 0.5706], ["O", 0.8466, 0.4805, 0.8267], ["Zn", 0.4021, 0.3831, 0.5786], ["N", 0.1562, 0.7948, 0.8229], ["Dy", 0.2673, 0.4943, 0.8396], ["Dy", 0.9865, 0.5946, 0.9236], ["N", 0.764, 0.6184, 0.542], ["O", 0.3342, 0.3904, 0.8901], ["O", 0.4158, 0.6275, 0.7983], ["O", 0.8545, 0.7248, 0.7735], ["N", 0.9011, 0.0632, 0.6367], ["Zn", 0.8141, 0.5364, 0.6702], ["O", 0.8533, 0.828, 0.692], ["O", 0.872, 0.3268, 0.7445], ["Zn", 0.2077, 0.361, 0.7688], ["Zn", 0.1171, 0.6226, 0.589], ["O", 0.6216, 0.4315, 0.7905], ["N", 0.8189, 0.0119, 0.9547], ["N", 0.1159, 0.7391, 0.7293], ["O", 0.9941, 0.3191, 0.9545], ["Zn", 0.0145, 0.5115, 0.5099], ["Zn", 0.1293, 0.6188, 0.6905], ["O", 0.4777, 0.309, 0.9494], ["Zn", 0.0444, 0.865, 0.6963], ["Dy", 0.4712, 0.1233, 0.6494], ["O", 0.6518, 0.7883, 0.9052], ["Zn", 0.0368, 0.4296, 0.6552], ["Dy", 0.5358, 0.826, 0.66], ["Zn", 0.1139, 0.6697, 0.7845], ["O", 0.8262, 0.1651, 0.8135], ["O", 0.0969, 0.2944, 0.6309], ["N", 0.77, 0.2465, 0.8943], ["Dy", 0.5179, 0.7566, 0.4799], ["O", 0.0016, 0.5144, 0.6036], ["O", 0.4585, 0.1006, 0.5371], ["O", 0.8286, 0.2732, 0.4589], ["O", 0.2426, 0.7225, 0.5961], ["Dy", 0.1618, 0.3251, 0.9141], ["O", 0.2309, 0.5248, 0.6592], ["Dy", 0.2941, 0.4898, 0.4964], ["Dy", 0.5508, 0.5695, 0.7508], ["O", 0.9851, 0.0398, 0.4751], ["Zn", 0.284, 0.7552, 0.8565], ["Zn", 0.6149, 0.3494, 0.632], ["O", 0.4219, 0.5327, 0.5488], ["O", 0.5667, 0.7581, 0.7293], ["O", 0.3362, 0.8013, 0.6713], ["Zn", 0.1828, 0.0233, 0.9083], ["Zn", 0.1938, 0.203, 0.831], ["Zn", 0.746, 0.3406, 0.7059], ["Zn", 0.6575, 0.1266, 0.7176], ["O", 0.4448, 0.8077, 0.5387], ["O", 0.4231, 0.3152, 0.6311], ["O", 0.6782, 0.8492, 0.612], ["Dy", 0.8347, 0.8609, 0.9131], ["O", 0.3079, 0.9792, 0.9471], ["Zn", 0.8753, 0.0156, 0.6905], ["Zn", 0.5584, 0.2151, 0.5563], ["Zn", 0.4505, 0.0398, 0.738], ["N", 0.3236, 0.9425, 0.7573], ["O", 0.1146, 0.0961, 0.7925], ["Zn", 0.9868, 0.0251, 0.9533], ["Dy", 0.1038, 0.3476, 0.5702], ["O", 0.3602, 0.6243, 0.8794], ["Dy", 0.7316, 0.8496, 0.7476], ["Dy", 0.689, 0.3874, 0.8538], ["Dy", 0.4229, 0.5154, 0.9314], ["O", 0.2549, 0.4515, 0.9598], ["Zn", 0.0552, 0.1336, 0.6427], ["O", 0.085, 0.1689, 0.5408], ["O", 0.5662, 0.1356, 0.7668], ["Dy", 0.563, 0.9478, 0.5673], ["O", 0.1031, 0.4929, 0.8837], ["Zn", 0.8341, 0.351, 0.9316], ["N", 0.3086, 0.3157, 0.8103], ["N", 0.969, 0.5381, 0.6935], ["Zn", 0.021, 0.4278, 0.7378], ["Zn", 0.285, 0.848, 0.5169], ["O", 0.9329, 0.5699, 0.4655], ["Dy", 0.9949, 0.2434, 0.486], ["O", 0.1013, 0.6148, 0.9833], ["O", 0.2124, 0.0698, 0.6559], ["N", 0.6134, 0.1162, 0.9775], ["O", 0.3854, 0.1841, 0.7075], ["O", 0.5583, 0.9972, 0.6924], ["O", 0.4718, 0.9183, 0.4533], ["O", 0.4365, 0.9524, 0.6188], ["N", 0.1033, 0.4979, 0.7892], ["Zn", 0.2644, 0.8235, 0.722], ["N", 0.144, 0.3026, 0.7203], ["Dy", 0.2385, 0.9075, 0.6203], ["Dy", 0.6077, 0.5624, 0.5794], ["O", 0.8427, 0.8806, 0.4399], ["Dy", 0.6523, 0.0884, 0.8281], ["N", 0.813, 0.5158, 0.9448], ["O", 0.2856, 0.3241, 0.5407], ["Zn", 0.3337, 0.6482, 0.6453], ["Dy", 0.2048, 0.112, 0.7222], ["O", 0.7276, 0.4917, 0.625], ["Zn", 0.69, 0.1269, 0.9253], ["Zn", 0.0119, 0.4315, 0.8348], ["N", 0.6661, 0.2369, 0.6719], ["O", 0.0307, 0.0266, 0.7175], ["O", 0.6531, 0.6837, 0.8212], ["O", 0.5539, 0.0589, 0.8902], ["O", 0.5868, 0.368, 0.5735], ["O", 0.9399, 0.3748, 0.5371], ["N", 0.0254, 0.9711, 0.8973], ["Zn", 0.6754, 0.6209, 0.9226], ["Zn", 0.0319, 0.9959, 0.5339], ["O", 0.6185, 0.1167, 0.5998], ["O", 0.4688, 0.561, 0.4666], ["O", 0.0642, 0.8418, 0.6401], ["Dy", 0.4559, 0.821, 0.7912], ["Dy", 0.8796, 0.8731, 0.6207], ["Zn", 0.0452, 0.8384, 0.8624], ["Zn", 0.8613, 0.5027, 0.571], ["Zn", 0.1892, 0.9424, 0.7959], ["Dy", 0.4776, 0.3014, 0.778], ["O", 0.0485, 0.2714, 0.8589], ["O", 0.6856, 0.6931, 0.4501], ["O", 0.3571, 0.3758, 0.4416], ["O", 0.9494, 0.7631, 0.957], ["Zn", 0.8324, 0.6557, 0.826], ["O", 0.2072, 0.9605, 0.5462], ["Zn", 0.6763, 0.8334, 0.8471], ["N", 0.1189, 0.1216, 0.9734], ["Zn", 0.7799, 0.602, 0.4859], ["Zn", 0.7995, 0.786, 0.5391], ["O", 0.5525, 0.2565, 0.8395]]}, "definitions": "The barrier for holes is the channel's valence edge less the insulator's, and that for electrons is the insulator's conduction edge less the channel's. By our own rule, the glass's valence edge passes over one filled level for every 20 anions, which in oxides usually puts it 0.2 to 0.7 eV under the highest, and with nitrogen can put it further. Its conduction edge passes over up to as many empty levels that are spread over fewer than ten atoms.", "run_times": ["r²SCAN and HSE06 on the channel's crystal in our DFT code (8 atoms): 44 s on 16 vCPUs (Intel Xeon).", "melt, quench and vibrations of the glass with PET-MAD, 6 runs (115 atoms): 954 to 3,146 s each on 4 vCPUs (AMD EPYC, Intel Xeon).", "r²SCAN relaxation of the glass in our DFT code, 6 runs (115 atoms): 404 to 1,862 s each on 16 vCPUs (Intel Xeon).", "levels of the glass in our DFT code, once with HSE06 and twice with dielectric-dependent PBE0, 6 runs (115 atoms): 347 to 795 s each on 16 vCPUs (AMD EPYC, Intel Xeon).", "melt and quench of the insulator on the channel with PET-MAD, 10 runs (249 atoms): 669 to 1,585 s each on 16 vCPUs (AMD EPYC, Intel Xeon).", "r²SCAN relaxation of the stack in our DFT code, 10 runs (249 atoms): 342 to 769 s each on 16 vCPUs (AMD EPYC, Intel Xeon)."]}